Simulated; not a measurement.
{"formula": "AsS2", "space_group": "P2_1", "property": "point defect", "of": {"defect": "interstitial H"}, "method": {"name": "HSE06 supercell at one k-point, with the atoms held where r²SCAN+rVV10 left them after a search in PBEsol, and corrected for its size", "program": "VASP 6.6.1, with our DFT code for the band gap and the permittivities, and pydefect 0.10.1 for the correction", "known_error": "Hydrogen's levels were 0.09 eV from measured ones on average in eight semiconductors."}, "notes": ["Charges from +1 to −1 were calculated, in a supercell of 72 atoms whose images lie 10.0 Å apart. There, at one mean-value k-point, away from Γ, VASP relaxed 13 defect structures with PBEsol, and then, with r²SCAN+rVV10, the best at each charge that the defect held. A relaxation stops, often at its first step in the second functional, once it is predicted to gain under 4 meV more in the first or 8 meV in the second, and that gain is counted. One that runs out of steps may have up to 50 meV left. The size correction (after Kumagai and Oba) uses a static permittivity of 7.4 to 13.7 by axis.", "Only its likeliest places were calculated, so a lower one may have been missed. Only the nearest neighbours are listed, so longer bonds may be left out.", "The remaining notes are on the crystal's structure and ground state.", "The gap in r²SCAN+rVV10 is typically 20 to 30% too narrow, by our tests."], "caution": "The crystal's structure or ground state is in some doubt; see the notes after the results.", "values": {"host_band_gap_eV": 2.06, "stable_charges": [1, -1], "further_charges_may_be_stable": true, "transition_levels": [{"charges": "+1/-1", "above_valence_band_eV": 1.42, "below_conduction_band_eV": 0.64}]}, "structure": {"cell": {"a": 7.154, "b": 10.007, "c": 7.922, "beta": 106.16}, "sites": [["As", "2a", 0.0355, 0, 0.3759], ["As", "2a", 0.1107, 0.5092, 0.1562], ["As", "2a", 0.2676, 0.2839, 0.9375], ["As", "2a", 0.4055, 0.2906, 0.4684], ["S", "2a", 0.0509, 0.2848, 0.6594], ["S", "2a", 0.0532, 0.2877, 0.1117], ["S", "2a", 0.237, 0.9742, 0.6592], ["S", "2a", 0.2693, 0.0007, 0.2194], ["S", "2a", 0.3186, 0.5054, 0.9783], ["S", "2a", 0.3191, 0.5065, 0.4359], ["S", "2a", 0.3616, 0.7885, 0.6858], ["S", "2a", 0.3957, 0.8154, 0.2457]], "relaxed_in": "r²SCAN+rVV10", "starting_structure": "a calculated one from the Materials Project"}, "ground_state": {"method": "r²SCAN+rVV10", "program": "our DFT code", "energy_above_hull_meV_per_atom": 18, "magnetic_order": "none"}, "notes_on_the_results": {"notes": ["VASP then ran HSE06 on three of the defect's structures and on the perfect cell, with the atoms held. Those are the states that were stable in r²SCAN or might become so, and the hybrid hasn't tested any other charge. The valence-band top is the perfect cell's highest level, moved by r²SCAN's step from its k-point to the true top, and the gap of 2.1 eV is HSE06's by our DFT code.", "As the Fermi level rises through the gap, the defect's charge goes from +1 to −1. (+1/−1) lies 1.42 eV above the valence-band top and 0.64 eV below the conduction-band bottom. It takes more than one electron at once, but there the charge 0 lies 0.02 eV higher, so near that a negative U isn't shown.", "Counting from the valence-band top, the study from r²SCAN+rVV10's energies, in the same gap, has (+1/−1) at 1.35 eV.", "At a charge of +1, it has 1 S at 1.36 Å. At a charge of −1, it has 1 As at 1.54 Å.", "The remaining notes are on the crystal's structure and ground state.", "Only estimates put some other structures of this formula higher, so one may still be lower. They rest partly on a stored DFT result in ABINIT's r²SCAN, shifted by a fit to the scale of our DFT code's r²SCAN+rVV10, and partly on a structure that a learned potential relaxed, and DFT didn't."]}, "run_times": {"this_property": ["Our DFT code, r²SCAN single point (24 atoms, 20 k-points): 17 s on 4 vCPUs (AMD EPYC).", "Our DFT code, r²SCAN single point (24 atoms, 72 k-points): 19 s on 16 vCPUs (AMD EPYC).", "Our DFT code, r²SCAN single point with band energies, 2 runs (24 atoms): 12 s (40 k-points, bands at 4 k-points) and 29 s (20 k-points, bands at 69 k-points) on 16 vCPUs (AMD EPYC).", "Our DFT code, r²SCAN single point with band energies (24 atoms, 20 k-points, bands at 5 k-points): 25 s on 4 vCPUs (AMD EPYC).", "Our DFT code, HSE06 single point (24 atoms, 36 k-points): 2.6 min on 32 vCPUs (AMD EPYC).", "Our DFT code, r²SCAN DFPT Γ-point phonons, permittivity and Born charges with their ground state (24 atoms, 40 k-points, 40-point k-mesh for the density and further k-points of its own for the field's response): 3.9 min on 16 vCPUs (AMD EPYC).", "pydefect, finite-size charge corrections, 15 runs: 2 to 3 s each on 4 vCPUs, summing to 37 s.", "Its runs, timed or not, include those on the perfect crystal, and the semilocal search for the defect's structures."]}}